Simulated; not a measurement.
{"formula": "C10H12BrNO4", "space_group": "P-1", "property": "band gap", "method": {"name": "HSE06, without phonons or spin–orbit coupling, but for the values that name the coupling", "program": "dft", "known_error": "In our tests on crystals of molecules or rare-gas atoms, HSE06's gap was 2 to 4.6 eV narrower than our G₀W₀'s and 3.8 narrower than one measured band gap, though 0.3 above one edge of absorption."}, "notes": ["Coordinates of k are in the reciprocal axes of the conventional cell."], "caution": "The crystal's structure or ground state is in some doubt; see the notes after the results.", "values": {"band_gap_eV": 4.1, "gap_type": "indirect", "valence_top_at": "Γ", "conduction_bottom_at": "zone-boundary point k = (0, 0, 0.5)", "least_direct_gap_eV": 4.13, "least_direct_gap_at": "zone-boundary point k = (0, 0, 0.5)", "band_gap_with_spin_orbit_eV": 4.1}, "structure": {"cell": {"a": 6.909, "b": 9.638, "c": 10.242, "alpha": 124.69, "beta": 99.51, "gamma": 93.4}, "sites": [["C", "2i", -0.0011, 0.2923, 0.2761], ["C", "2i", 0.0591, 0.534, 0.2622], ["C", "2i", 0.1043, 0.4524, 0.3362], ["C", "2i", 0.0954, 0.5489, 0.8778], ["C", "2i", 0.1563, 0.7882, 0.8628], ["C", "2i", 0.2026, 0.7103, 0.9417], ["C", "2i", 0.3753, 0.272, 0.0529], ["C", "2i", 0.3251, 0.9764, 0.233], ["C", "2i", 0.3705, 0.8056, 0.0966], ["C", "2i", 0.4514, 0.2383, 0.7127], ["H", "2i", 0.0346, 0.2348, 0.3399], ["H", "2i", 0.1433, 0.659, 0.3127], ["H", "2i", 0.1333, 0.4877, 0.9375], ["H", "2i", 0.2458, 0.9095, 0.9065], ["H", "2i", 0.2236, 0.2151, 0.0349], ["H", "2i", 0.3155, 0.171, 0.7091], ["H", "2i", 0.2885, 0.0549, 0.1908], ["H", "2i", 0.3701, 0.3783, 0.0421], ["H", "2i", 0.4188, 0.3466, 0.7114], ["H", "2i", 0.5078, 0.1506, 0.6053], ["H", "2i", 0.4648, 0.3195, 0.1741], ["H", "2i", 0.4516, 0.0478, 0.3386], ["O", "2i", 0.3151, 0.4599, 0.5406], ["O", "2i", 0.3388, 0.6896, 0.5484], ["O", "2i", 0.4003, 0.693, 0.1402], ["O", "2i", 0.453, 0.1377, 0.9261], ["N", "2i", 0.2647, 0.5399, 0.485], ["Br", "2i", 0.0971, 0.9421, 0.308]], "relaxed_in": "r²SCAN+rVV10", "starting_structure": "a measured one from the Crystallography Open Database"}, "ground_state": {"method": "r²SCAN+rVV10", "program": "dft", "energy_above_hull_meV_per_atom": 389, "band_gap_eV": 3.03, "magnetic_order": "none"}, "notes_on_the_results": {"notes": ["Spin–orbit coupling doesn't change the gap in r²SCAN on this structure, and so is taken not to change HSE06's.", "The remaining notes are on the crystal's structure and ground state.", "The crystal's relaxation moved far from the starting structure.", "Its volume ends 10% smaller than in the measured structure from which it began. The calculation leaves out thermal and zero-point expansion."]}, "run_times": {"this_property": ["HSE06 single point with band energies (56 atoms, 12 k-points, bands at 7 k-points): 25 s on 16 vCPUs (AMD EPYC).", "r²SCAN single point, 2 runs (56 atoms): 8 s (24 k-points) and 16 s (80 k-points) on 16 vCPUs (AMD EPYC).", "r²SCAN single point with band energies, 3 runs (56 atoms, 24 k-points): from 10 s (bands at 15 k-points) to 17 s (bands at 77 k-points) on 16 vCPUs (AMD EPYC), summing to 41 s.", "r²SCAN+SOC single point with band energies (56 atoms, 24 k-points, with a search for the band edges over many further k-points): 24 s on 16 vCPUs (AMD EPYC).", "Together these used 30 vCPU-minutes.", "Of these, the runs added for a study of the band edges with spin–orbit coupling (methods run: r²SCAN, r²SCAN+SOC) used 24 vCPU-minutes.", "A calculation may also rest on runs that weren't added for it."]}}